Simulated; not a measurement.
{"formula": "Ag2MnSnS4", "space_group": "I-42m", "property": "phonon spectrum", "method": {"name": "harmonic phonons by finite displacements in r²SCAN", "program": "The DFT code for the forces and phonopy 4.13 for the interpolation, with our own scripts for the force constants and sums", "known_error": "In our tests of r²SCAN on magnetic insulators, mostly with a U, the highest optical frequency at Γ, without any longitudinal shift, was typically 1% from the measured one and at worst 35% (17 crystals), and the entropy, which lacks the spins' part, up to 22% too low (4)."}, "notes": ["The force constants are from frozen waves at 6 distinct wavevectors, on a superlattice that is at least 11 Å across.", "Its magnetic state has less symmetry than its space group, as has any distortion that comes with it, which can split modes, and where it makes two kinds of one named point, the softer is listed.", "The LO–TO splitting is from Born charges and ε∞ found by perturbation theory with PBEsol+U, on the crystal as relaxed in PBEsol+U, with a U of 3.9 eV on Mn, so the longitudinal modes and the highest frequency are less sure than the rest.", "The optical frequencies at Γ are without the shift of the longitudinal modes.", "The sums over the modes are given whether or not the crystal survives to each temperature, and leave out anharmonicity, thermal expansion and the spins' part.", "An instability between the calculated wavevectors could be missed, as could a weak one to a uniform strain.", "The Debye temperature is that of a Debye spectrum with the same mean frequency, and can lie far from the usual one, which rests on the sound waves.", "The dispersion's lines are in the reciprocal axes of the conventional cell, and run from Γ up to the wave that doubles the primitive cell. A point with * is interpolated, which is least sure for the lowest branches, and can make a real mode imaginary. At ζ = 0 the longitudinal modes have their shift for that direction. The moments make some equivalent directions unlike. Each line is only one of those, and its indices don't say which.", "Wavevectors q are in the reciprocal axes of the conventional cell.", "The values leave out spin–orbit coupling.", "The remaining notes are on the crystal's structure and ground state.", "r²SCAN can choose the wrong magnetic order, or give one to a crystal that really has none."], "caution": "The crystal's structure or ground state is in some doubt; see the notes after the results.", "values": {"has_imaginary_modes": false, "highest_frequency_cm-1": 347, "optical_frequencies_at_gamma_cm-1": [44, 44, 49, 55, 55, 89, 130, 152, 152, 192, 192, 227, 262, 265, 267, 268, 280, 316, 324, 324, 327], "highest_longitudinal_frequency_at_gamma_cm-1": 343, "frequencies_at_zone_boundary_cm-1": {"q = (1/2, 1/2, 0)": [27, 32, 39, 42, 47, 54, 54, 64, 109, 118, 145, 153, 188, 197, 245, 249, 260, 269, 270, 274, 322, 324, 326, 336], "q = (1/2, 0, 1/2)": [28, 33, 38, 45, 54, 57, 78, 93, 107, 128, 130, 130, 212, 217, 232, 235, 254, 262, 277, 285, 320, 322, 336, 343], "q = (0, 0, 1)": [30, 30, 33, 47, 47, 56, 56, 81, 91, 108, 152, 152, 197, 197, 240, 251, 262, 266, 266, 288, 315, 323, 323, 347]}, "dispersion_cm-1": {"(ζ, 0, 0)": {"ζ = 0": [0, 0, 0, 44, 44, 49, 55, 55, 89, 130, 152, 152, 192, 203, 227, 262, 265, 268, 277, 280, 316, 324, 327, 343], "ζ = 1/4*": [25, 27, 42, 45, 47, 56, 62, 65, 90, 127, 145, 145, 201, 212, 221, 255, 260, 265, 279, 282, 318, 323, 330, 345], "ζ = 1/2*": [27, 33, 41, 47, 50, 58, 77, 93, 106, 127, 131, 132, 209, 221, 230, 236, 254, 263, 277, 285, 320, 323, 335, 344], "ζ = 3/4*": [29, 30, 35, 49, 51, 61, 68, 86, 98, 110, 145, 146, 201, 210, 235, 246, 255, 265, 272, 288, 318, 323, 333, 342], "ζ = 1": [30, 30, 33, 47, 47, 56, 56, 81, 91, 108, 152, 152, 197, 197, 240, 251, 262, 266, 266, 288, 315, 323, 323, 347]}, "(ζ, ζ, 0)": {"ζ = 0": [0, 0, 0, 44, 44, 49, 55, 55, 89, 130, 152, 152, 192, 203, 227, 262, 265, 268, 277, 280, 316, 324, 327, 343], "ζ = 1/8*": [17, 24, 35, 44, 49, 52, 54, 60, 90, 128, 145, 153, 193, 211, 223, 259, 262, 268, 274, 283, 317, 324, 328, 344], "ζ = 1/4*": [26, 41, 42, 45, 50, 53, 53, 76, 100, 128, 128, 153, 194, 212, 228, 253, 257, 270, 272, 283, 318, 325, 327, 344], "ζ = 3/8*": [29, 34, 41, 45, 50, 55, 60, 64, 109, 118, 138, 153, 192, 200, 243, 248, 258, 270, 271, 278, 320, 325, 326, 340], "ζ = 1/2": [27, 32, 39, 42, 47, 54, 54, 64, 109, 118, 145, 153, 188, 197, 245, 249, 260, 269, 270, 274, 322, 324, 326, 336]}, "(0, 0, ζ)": {"ζ = 0": [0, 0, 0, 44, 44, 49, 55, 55, 89, 131, 152, 152, 191, 192, 227, 262, 265, 267, 268, 290, 316, 324, 324, 341], "ζ = 1/4*": [13, 13, 28, 45, 45, 47, 54, 54, 88, 130, 152, 152, 192, 192, 228, 261, 265, 267, 268, 289, 316, 323, 323, 341], "ζ = 1/2*": [23, 23, 42, 47, 47, 53, 53, 55, 85, 125, 152, 152, 194, 194, 232, 258, 264, 267, 267, 288, 316, 323, 323, 344], "ζ = 3/4*": [28, 28, 36, 47, 47, 54, 54, 77, 84, 116, 152, 152, 196, 196, 237, 254, 262, 266, 266, 288, 316, 323, 323, 346], "ζ = 1": [30, 30, 33, 47, 47, 56, 56, 81, 91, 108, 152, 152, 197, 197, 240, 251, 262, 266, 266, 288, 315, 323, 323, 347]}}, "density_of_states": {"bin_width_cm-1": 20, "percent_of_modes": [0, 11, 15, 5, 4, 4, 6, 5, 0, 3, 5, 4, 8, 10, 3, 4, 10, 3]}, "mean_frequency_cm-1": 174, "mean_frequency_by_element_cm-1": {"Ag": 66, "Mn": 155, "Sn": 140, "S": 242}, "debye_temperature_of_the_mean_frequency_K": 334, "widest_gap_cm-1": 35, "branch_groups": [{"branches": 12, "range_cm-1": [0, 153], "kinetic_energy_percent": {"Ag": 47, "Sn": 19, "Mn": 18, "S": 16}}, {"branches": 8, "range_cm-1": [188, 290], "kinetic_energy_percent": {"S": 84, "Mn": 10}}, {"branches": 4, "range_cm-1": [315, 347], "kinetic_energy_percent": {"S": 84, "Sn": 15}}], "zero_point_energy_meV_per_atom": 32.4, "vibrational_free_energy_meV_per_atom": {"50 K": 31, "100 K": 25, "200 K": 2, "298 K": -32, "600 K": -177, "1000 K": -429}, "vibrational_entropy_J_per_K_mol_atoms": {"50 K": 7.3, "100 K": 15.6, "200 K": 28.3, "298 K": 37.2, "600 K": 53.9, "1000 K": 66.5}, "isochoric_heat_capacity_J_per_K_mol_atoms": {"50 K": 9.0, "100 K": 15.2, "200 K": 21.2, "298 K": 23.1, "600 K": 24.5, "1000 K": 24.8}, "isochoric_specific_heat_at_298_K_J_per_g_K": 0.357, "mean_on_site_force_constant_N_per_m": {"Ag": 45, "Mn": 100, "Sn": 212, "S": 123}, "rms_displacement_along_one_axis_at_298_K_Å": {"Ag": 0.194, "Mn": 0.132, "Sn": 0.113, "S": 0.132}, "rms_displacement_along_one_axis_at_0_K_Å": {"Ag": 0.058, "Mn": 0.053, "Sn": 0.041, "S": 0.056}, "rms_displacement_by_axis_at_298_K_Å": {"Ag": {"c": 0.168, "perpendicular to c": 0.205}, "Mn": {"c": 0.147, "perpendicular to c": 0.125}, "Sn": {"c": 0.115, "perpendicular to c": 0.112}, "S": {"c": 0.127, "perpendicular to c": 0.135}}}, "structure": {"cell": {"a": 5.613, "c": 11.971}, "sites": [["Ag", "4d", 0, 0.5, 0.25], ["Mn", "2a", 0, 0, 0], ["Sn", "2b", 0, 0, 0.5], ["S", "8i", 0.2502, 0.2502, 0.1165]], "relaxed_in": "r²SCAN", "starting_structure": "a calculated one from the Alexandria database"}, "ground_state": {"method": "r²SCAN", "program": "dft", "energy_above_hull_meV_per_atom": 13, "magnetic_order": "antiferromagnetic"}, "notes_on_the_results": {"notes": ["The zone's boundary is listed only where a wave doubles the cell. The softest mode there has 88% of its kinetic energy on Ag and 12% on S, and moves the atoms mostly perpendicular to c. Ag moves furthest.", "The forces are those of its calculated antiferromagnetic order at 0 K.", "The remaining notes are on the crystal's structure and ground state.", "The crystal lies 13 meV per atom above another structure of this formula, one built by analogy with a form of Ag₂ZnSnS₄, in space group I-4.", "Without a U, the gap in r²SCAN of a compound with moments on an open d shell can be several times too narrow."]}, "run_times": {"this_property": ["r²SCAN single point, 114 runs (spin-polarised): from 27 s (16 atoms, 144 k-points) to 2.3 min (32 atoms, 72 k-points) on 16 vCPUs, summing to 2.6 h.", "PBEsol+U single point, 4 runs (16 atoms, spin-polarised): from 19 s (25 k-points, light settings) to 38 s (30 k-points) on 4 vCPUs (Intel Xeon), summing to 1.7 min.", "PBEsol+U single point, 2 runs (16 atoms, spin-polarised): 16 s (120 k-points) and 38 s (192 k-points) on 16 vCPUs (Intel Xeon).", "PBEsol+U search for the lowest filling of the orbitals, 2 runs (16 atoms, 15 k-points, spin-polarised, light settings): 21 to 22 s each on 4 vCPUs (Intel Xeon).", "PBEsol+U relaxation (16 atoms, 64 k-points, spin-polarised, 6 steps): 35 s on 16 vCPUs (Intel Xeon).", "PBEsol+U single point with band energies, 3 runs (16 atoms, 120 k-points, spin-polarised): from 24 s (bands at 5 k-points) to 83 s (bands at 140 k-points) on 16 vCPUs (Intel Xeon), summing to 2.3 min.", "PBEsol+U DFPT permittivity and Born charges with their ground state (16 atoms, 120 k-points, further k-points of its own for the field's response, spin-polarised): 6.8 min on 16 vCPUs (Intel Xeon).", "phonopy, phonon spectrum and thermal properties from given force constants (8 atoms): 3 s on 4 vCPUs (Intel Xeon).", "phonopy, phonon density of states from given force constants (8 atoms): 2 s on 4 vCPUs (Intel Xeon).", "phonopy, phonon dispersion from given force constants (8 atoms): 2 s on 4 vCPUs (Intel Xeon).", "Together these used 45 vCPU-hours."]}}